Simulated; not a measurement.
{"formula": "BaCe2FeS5", "space_group": "I4/mcm", "property": "a calculation that gave no result", "of": {"calculation": "harmonic phonons", "settings": {"functional": "r2SCAN", "listed": true}}, "method": {"name": "harmonic phonons, for the crystal as relaxed in r²SCAN", "program": "dft"}, "notes": ["The remaining notes are on the crystal's structure and ground state.", "r²SCAN leaves the 4f electron of trivalent Ce at the Fermi level, which can make an insulator a metal. A partly filled 4f shell has several states in r²SCAN, and a calculation can end in one that is up to 0.1 eV per atom above the lowest.", "Beside the open 4f shell of trivalent Ce, Eu or Yb, the gap in r²SCAN usually opens at the 4f levels, and was 4 to 8 times too narrow in our tests on five oxides.", "r²SCAN can choose the wrong magnetic order, or give one to a crystal that really has none."], "caution": "The crystal's structure or ground state is in some doubt; see the notes after the results.", "structure": {"cell": {"a": 7.925, "c": 13.558}, "sites": [["Ba", "4a", 0, 0, 0.25], ["Ce", "8h", 0.1622, 0.6622, 0], ["Fe", "4b", 0, 0.5, 0.25], ["S", "4c", 0, 0, 0], ["S", "16l", 0.149, 0.649, 0.3638]], "relaxed_in": "r²SCAN", "starting_structure": "a calculated one from the Materials Project"}, "ground_state": {"method": "r²SCAN", "program": "dft", "energy_above_hull_meV_per_atom": 6, "magnetic_order": "ferromagnetic", "kind_of_order_is_decided_in_this_method": false}, "notes_on_the_results": {"notes": ["It was stopped before it finished.", "The remaining notes are on the crystal's structure and ground state.", "The magnetic order is undecided, since an order that lay near or below parallel spins in rougher runs has no final run on this structure.", "A distortion to a lower symmetry shifts atoms by up to 0.05 Å, which is averaged out in the structure that is given."]}, "run_times": {"this_calculation": ["r²SCAN single point, 30 runs (18 atoms, 128 k-points, spin-polarised): 17 to 44 min each on 16 vCPUs, summing to 16 h.", "r²SCAN single point, with its SCF unconverged, 98 runs (spin-polarised): from 14 min (18 atoms, 128 k-points) to 54 min (36 atoms, 64 k-points) on 16 vCPUs, summing to 61 h.", "Together these used 1237 vCPU-hours."]}}